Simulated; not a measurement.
{"formula": "Mg2ZnO3", "space_group": "P-3m1", "property": "refractive index and optical absorption", "method": {"name": "r²SCAN by independent particles, moved to HSE06's gap, without excitons, local fields, phonons or spin–orbit coupling", "program": "dft", "known_error": "In our tests on 54 crystals with direct gaps over 1.2 eV, it missed the refractive index measured below the gap by 3% on average, while Abbe numbers were about a quarter too high, and absorption near the edge was often only half the measured."}, "notes": ["The remaining notes are on the crystal's structure and ground state.", "The gap in r²SCAN is typically 20 to 30% too narrow, by our tests."], "caution": "The crystal's structure or ground state is in some doubt; see the notes after the results.", "values": {"refractive_index_at_long_wavelengths": 1.79, "electronic_permittivity": 3.22, "refractive_index_at_589_nm": 1.82, "refractive_index_at_589_nm_by_polarisation": {"across c": 1.81, "along c": 1.82}, "birefringence_at_long_wavelengths": 0.004, "birefringence_at_589_nm": 0.004, "abbe_number": 53, "onset_of_direct_absorption_at_1_per_μm_eV": 5.5, "onset_above_band_gap_eV": 0.53, "onset_of_direct_absorption_at_10_per_μm_eV": 6.01, "direct_absorption_at_589_nm_per_μm": 0, "efficiency_of_an_ideal_solar_cell_0.5_μm_thick_by_direct_absorption_percent": 0.0}, "structure": {"cell": {"a": 2.991, "c": 7.307}, "sites": [["Mg", "2d", "1/3", "2/3", 0.3341], ["Zn", "1a", 0, 0, 0], ["O", "1b", 0, 0, 0.5], ["O", "2d", "1/3", "2/3", 0.8283]], "relaxed_in": "r²SCAN", "starting_structure": "a calculated one from the Materials Project"}, "ground_state": {"method": "r²SCAN", "program": "dft", "energy_above_hull_meV_per_atom": 34, "magnetic_order": "none"}, "notes_on_the_results": {"notes": ["Every transition is moved up by 1.10 eV, which makes the least direct gap 5.08 eV, as in HSE06. The band gap in HSE06 is 4.97 eV, and without phonons nothing is absorbed between the two.", "The transition across r²SCAN's least direct gap, at Γ, is forbidden or nearly so: its Kane energy 2|p|²/m is under 0.01 eV. The first transition at that point whose mean Kane energy is 1 eV or more lies 0.46 eV higher.", "Direct absorption that is under 1 per μm, but can still matter in a thick piece, begins at the least direct gap of 5.08 eV.", "Some polarisation reaches 1 per μm at 5.39 eV, and at 5.52 eV all of them do, a spread of 0.13 eV. By axis, it is first reached at 5.52 eV across c and 5.39 eV along c.", "Up to 12 eV, the mean ε₂, smoothed, has a peak of 3.4 at 11.2 eV.", "The onsets share the error of HSE06's gap. In our tests on crystals other than halides to which it gave 4 to 6 eV, HSE06 missed 14 measured band gaps by 0.4 eV on average, nearly always too narrow, and 28 edges of absorption by as much, either way.", "The remaining notes are on the crystal's structure and ground state.", "Learned potentials relaxed some other structures of this formula and put them higher, and DFT didn't calculate them, so one may still be lower."]}, "run_times": {"this_property": ["HSE06 single point with band energies (6 atoms, 147 k-points, bands at 3 k-points): 11 s on 16 vCPUs (Intel Xeon).", "r²SCAN single point with independent-particle optics, 2 runs (6 atoms, 400 k-points): 4 s (1 k-point for the optics, 10 empty bands) and 1.8 min (15 empty bands) on 4 vCPUs (AMD EPYC).", "Together these used 10 vCPU-minutes."]}}